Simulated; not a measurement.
{"material": "amorphous Si₀.₈Hf₀.₂O₁.₂₂N₀.₅₂ on GaN", "family": "amorphous insulators on GaN and silicon carbide", "design": {"channel": "GaN", "host": "Si", "guest": "Hf", "share": 0.2, "nitrogen": 0.3}, "what": "one periodic stack of amorphous Si₀.₈Hf₀.₂O₁.₂₂N₀.₅₂ and GaN(0001), with two interfaces", "formula": "Ga120Hf9H18N146O60Si36", "method": "Quenched from the melt with the learned potential PET-MAD, and partly relaxed in r²SCAN with the channel's inner planes held. The barriers use this stack's line-up, HSE06 edges for the channel, and dielectric-dependent PBE0 edges for the vibrating glass. The channel is two mirrored halves, whose backs are capped with hydrogen and face each other across a gap.", "check_against_measurements": {"summary": "Barriers for holes were compared with 18 photoemission values from three groups, mostly of simple oxides on GaN. A change of insulator within one group's values was 0.63 eV off, against 1.03 eV for predicting no change, but among the metal oxides alone it was hardly better than predicting no change. Barriers for electrons failed the same check (1.6 eV off, no better than no change), and oxynitrides, the interface's own dipole and the other properties are unchecked.", "properties": {"barrier for holes": {"bar": "missed, with an error in a change of 0.63 eV, where 0.5 was allowed and predicting no change gives 1.03", "least_change_taken_as_resolved": "0.65 eV"}}, "failed": {"barrier for electrons": "an error in a change of 1.63 eV, against a bar of 0.50 and 1.60 for predicting no change"}}, "known_limit": "Against 12 measured cases on GaN and SiC, ten of this method's conduction edges were within about 0.8 eV, as often high as low. MgO's was about 3 eV too low, and that of an oxide of Al and Ti 1.5 eV too high. So a change in the barrier for electrons between insulators was no better than predicting none.", "caveats": ["By our own rule, a cell is partly crystallised if its cations' strongest Bragg peak is over half a perfect crystal's. Glassy ones have 0.15 to 0.4 of it, and some lie between.", "The hybrid's gaps of these glasses can miss those of real films by about 2 eV either way. Silica's is 9.9 eV against a measured 8.9 (Afanas'ev and Stesmans, 2000), and MgO's barriers on GaN are 2.3 eV for holes and 0.1 for electrons, against a measured 1.2 and 2.8 (Supardan and colleagues, 2019)."], "against_photoemission": "This very pair wasn't compared. In the check's SiO₂ on GaN, the barrier for holes is within 0.1 eV of the median of 2 series of measurements (whose values span 1.2 eV). Nitrogen moves the valence edge, and this design may miss by another amount.", "quench_ps": 13.8, "partly_crystallised": false, "strongest_bragg_peak_of_the_cations": 0.197, "barriers_ev": {"electrons": 2.261, "holes": 0.961}, "r2scan_gap_at_one_k_point_ev": 1.892, "largest_force_left_ev_angstrom": 0.099, "structure_from_learned_potential": {"lattice_angstrom": [[9.567, 5.524, 0.0], [-9.567, 5.524, 0.0], [0.0, 0.0, 46.414]], "sites_fractional": [["Ga", 0.9936, 0.4879, 0.603], ["Ga", 0.1509, 0.8147, 0.6037], ["Ga", 0.0091, 0.9999, 0.6058], ["Ga", 0.1742, 0.3411, 0.6054], ["Ga", 0.3315, 0.6649, 0.6057], ["Ga", 0.3315, 0.1655, 0.6087], ["Ga", 0.5063, 0.4991, 0.6025], ["Ga", 0.6607, 0.8241, 0.6036], ["Ga", 0.4952, 0.9939, 0.6029], ["Ga", 0.6604, 0.3246, 0.6037], ["Ga", 0.852, 0.6645, 0.6027], ["Ga", 0.827, 0.1485, 0.6046], ["N", 0.1636, 0.6538, 0.59], ["N", 0.3237, 0.9936, 0.5932], ["N", 0.1703, 0.1718, 0.5924], ["N", 0.3416, 0.5046, 0.5907], ["N", 0.4965, 0.828, 0.589], ["N", 0.4951, 0.3265, 0.5905], ["N", 0.6769, 0.663, 0.5909], ["N", 0.8345, 0.9899, 0.5922], ["N", 0.6675, 0.1602, 0.5907], ["N", 0.8279, 0.4878, 0.5896], ["N", 0.0013, 0.8386, 0.5875], ["N", 0.9967, 0.3192, 0.5913], ["Ga", 0.1671, 0.6654, 0.5483], ["Ga", 0.3312, 0.9997, 0.5497], ["Ga", 0.1675, 0.1674, 0.5496], ["Ga", 0.3344, 0.5013, 0.5486], ["Ga", 0.499, 0.8321, 0.548], ["Ga", 0.4986, 0.3317, 0.5485], ["Ga", 0.6685, 0.6665, 0.5486], ["Ga", 0.8342, 0.9985, 0.549], ["Ga", 0.6674, 0.166, 0.5484], ["Ga", 0.8325, 0.4986, 0.5479], ["Ga", 0.0001, 0.8345, 0.5472], ["Ga", 0.9998, 0.3309, 0.5488], ["N", 0.0, 0.5, 0.5348], ["N", 0.1667, 0.8333, 0.5348], ["N", 0.0, 0.0, 0.5348], ["N", 0.1667, 0.3333, 0.5348], ["N", 0.3333, 0.6667, 0.5348], ["N", 0.3333, 0.1667, 0.5348], ["N", 0.5, 0.5, 0.5348], ["N", 0.6667, 0.8333, 0.5348], ["N", 0.5, 0.0, 0.5348], ["N", 0.6667, 0.3333, 0.5348], ["N", 0.8333, 0.6667, 0.5348], ["N", 0.8333, 0.1667, 0.5348], ["Ga", 0.0, 0.5, 0.4926], ["Ga", 0.1667, 0.8333, 0.4926], ["Ga", 0.0, 0.0, 0.4926], ["Ga", 0.1667, 0.3333, 0.4926], ["Ga", 0.3333, 0.6667, 0.4926], ["Ga", 0.3333, 0.1667, 0.4926], ["Ga", 0.5, 0.5, 0.4926], ["Ga", 0.6667, 0.8333, 0.4926], ["Ga", 0.5, 0.0, 0.4926], ["Ga", 0.6667, 0.3333, 0.4926], ["Ga", 0.8333, 0.6667, 0.4926], ["Ga", 0.8333, 0.1667, 0.4926], ["N", 0.1667, 0.6667, 0.4788], ["N", 0.3333, 1.0, 0.4788], ["N", 0.1667, 0.1667, 0.4788], ["N", 0.3333, 0.5, 0.4788], ["N", 0.5, 0.8333, 0.4788], ["N", 0.5, 0.3333, 0.4788], ["N", 0.6667, 0.6667, 0.4788], ["N", 0.8333, 1.0, 0.4788], ["N", 0.6667, 0.1667, 0.4788], ["N", 0.8333, 0.5, 0.4788], ["N", 0.0, 0.8333, 0.4788], ["N", 1.0, 0.3333, 0.4788], ["Ga", 0.1667, 0.6667, 0.4366], ["Ga", 0.3333, 1.0, 0.4366], ["Ga", 0.1667, 0.1667, 0.4366], ["Ga", 0.3333, 0.5, 0.4366], ["Ga", 0.5, 0.8333, 0.4366], ["Ga", 0.5, 0.3333, 0.4366], ["Ga", 0.6667, 0.6667, 0.4366], ["Ga", 0.8333, 1.0, 0.4366], ["Ga", 0.6667, 0.1667, 0.4366], ["Ga", 0.8333, 0.5, 0.4366], ["Ga", 0.0, 0.8333, 0.4366], ["Ga", 1.0, 0.3333, 0.4366], ["N", 0.0, 0.5, 0.4228], ["N", 0.1667, 0.8333, 0.4228], ["N", 0.0, 0.0, 0.4228], ["N", 0.1667, 0.3333, 0.4228], ["N", 0.3333, 0.6667, 0.4228], ["N", 0.3333, 0.1667, 0.4228], ["N", 0.5, 0.5, 0.4228], ["N", 0.6667, 0.8333, 0.4228], ["N", 0.5, 0.0, 0.4228], ["N", 0.6667, 0.3333, 0.4228], ["N", 0.8333, 0.6667, 0.4228], ["N", 0.8333, 0.1667, 0.4228], ["Ga", 0.0, 0.5, 0.3807], ["Ga", 0.1667, 0.8333, 0.3807], ["Ga", 0.0, 0.0, 0.3807], ["Ga", 0.1667, 0.3333, 0.3807], ["Ga", 0.3333, 0.6667, 0.3807], ["Ga", 0.3333, 0.1667, 0.3807], ["Ga", 0.5, 0.5, 0.3807], ["Ga", 0.6667, 0.8333, 0.3807], ["Ga", 0.5, 0.0, 0.3807], ["Ga", 0.6667, 0.3333, 0.3807], ["Ga", 0.8333, 0.6667, 0.3807], ["Ga", 0.8333, 0.1667, 0.3807], ["N", 0.1667, 0.6667, 0.3669], ["N", 0.3333, 1.0, 0.3669], ["N", 0.1667, 0.1667, 0.3669], ["N", 0.3333, 0.5, 0.3669], ["N", 0.5, 0.8333, 0.3669], ["N", 0.5, 0.3333, 0.3669], ["N", 0.6667, 0.6667, 0.3669], ["N", 0.8333, 1.0, 0.3669], ["N", 0.6667, 0.1667, 0.3669], ["N", 0.8333, 0.5, 0.3669], ["N", 0.0, 0.8333, 0.3669], ["N", 1.0, 0.3333, 0.3669], ["H", 0.3333, 1.0, 0.3449], ["H", 0.1667, 0.1667, 0.3449], ["H", 0.3333, 0.5, 0.3449], ["H", 0.5, 0.8333, 0.3449], ["H", 0.6667, 0.6667, 0.3449], ["H", 0.6667, 0.1667, 0.3449], ["H", 0.8333, 0.5, 0.3449], ["H", 0.0, 0.8333, 0.3449], ["H", 1.0, 0.3333, 0.3449], ["Ga", 0.0021, 0.5117, 0.0022], ["Ga", 0.1679, 0.8421, 0.9987], ["Ga", 0.0053, 0.0128, 0.0001], ["Ga", 0.1656, 0.3433, 0.9992], ["Ga", 0.3333, 0.672, 0.0028], ["Ga", 0.3373, 0.1739, 0.0071], ["Ga", 0.4991, 0.5098, 0.0001], ["Ga", 0.6699, 0.854, 0.0018], ["Ga", 0.5012, 0.0045, 0.9991], ["Ga", 0.6706, 0.341, 0.998], ["Ga", 0.8412, 0.6822, 0.9962], ["Ga", 0.8273, 0.1623, 0.9996], ["N", 0.1698, 0.6788, 0.0152], ["N", 0.3352, 0.006, 0.0146], ["N", 0.1726, 0.1791, 0.0139], ["N", 0.3325, 0.5043, 0.015], ["N", 0.5005, 0.8415, 0.0154], ["N", 0.5053, 0.3427, 0.0132], ["N", 0.6712, 0.6804, 0.0109], ["N", 0.8412, 0.0078, 0.0159], ["N", 0.6662, 0.1734, 0.0129], ["N", 0.8316, 0.5111, 0.0125], ["N", 0.0034, 0.8446, 0.0132], ["N", 0.9932, 0.3341, 0.0135], ["Ga", 0.1673, 0.6687, 0.0565], ["Ga", 0.3333, 0.9985, 0.0566], ["Ga", 0.1657, 0.1681, 0.0565], ["Ga", 0.3329, 0.5, 0.0563], ["Ga", 0.5002, 0.8345, 0.0567], ["Ga", 0.5028, 0.336, 0.0563], ["Ga", 0.6687, 0.6693, 0.0547], ["Ga", 0.8346, 0.0012, 0.0569], ["Ga", 0.6668, 0.1674, 0.0553], ["Ga", 0.8328, 0.5018, 0.0552], ["Ga", 0.0003, 0.8344, 0.0552], ["Ga", 0.9986, 0.3326, 0.0556], ["N", 0.0, 0.5, 0.0697], ["N", 0.1667, 0.8333, 0.0697], ["N", 0.0, 0.0, 0.0697], ["N", 0.1667, 0.3333, 0.0697], ["N", 0.3333, 0.6667, 0.0697], ["N", 0.3333, 0.1667, 0.0697], ["N", 0.5, 0.5, 0.0697], ["N", 0.6667, 0.8333, 0.0697], ["N", 0.5, 0.0, 0.0697], ["N", 0.6667, 0.3333, 0.0697], ["N", 0.8333, 0.6667, 0.0697], ["N", 0.8333, 0.1667, 0.0697], ["Ga", 0.0, 0.5, 0.1119], ["Ga", 0.1667, 0.8333, 0.1119], ["Ga", 0.0, 0.0, 0.1119], ["Ga", 0.1667, 0.3333, 0.1119], ["Ga", 0.3333, 0.6667, 0.1119], ["Ga", 0.3333, 0.1667, 0.1119], ["Ga", 0.5, 0.5, 0.1119], ["Ga", 0.6667, 0.8333, 0.1119], ["Ga", 0.5, 0.0, 0.1119], ["Ga", 0.6667, 0.3333, 0.1119], ["Ga", 0.8333, 0.6667, 0.1119], ["Ga", 0.8333, 0.1667, 0.1119], ["N", 0.1667, 0.6667, 0.1257], ["N", 0.3333, 1.0, 0.1257], ["N", 0.1667, 0.1667, 0.1257], ["N", 0.3333, 0.5, 0.1257], ["N", 0.5, 0.8333, 0.1257], ["N", 0.5, 0.3333, 0.1257], ["N", 0.6667, 0.6667, 0.1257], ["N", 0.8333, 1.0, 0.1257], ["N", 0.6667, 0.1667, 0.1257], ["N", 0.8333, 0.5, 0.1257], ["N", 0.0, 0.8333, 0.1257], ["N", 1.0, 0.3333, 0.1257], ["Ga", 0.1667, 0.6667, 0.1679], ["Ga", 0.3333, 1.0, 0.1679], ["Ga", 0.1667, 0.1667, 0.1679], ["Ga", 0.3333, 0.5, 0.1679], ["Ga", 0.5, 0.8333, 0.1679], ["Ga", 0.5, 0.3333, 0.1679], ["Ga", 0.6667, 0.6667, 0.1679], ["Ga", 0.8333, 1.0, 0.1679], ["Ga", 0.6667, 0.1667, 0.1679], ["Ga", 0.8333, 0.5, 0.1679], ["Ga", 0.0, 0.8333, 0.1679], ["Ga", 1.0, 0.3333, 0.1679], ["N", 0.0, 0.5, 0.1817], ["N", 0.1667, 0.8333, 0.1817], ["N", 0.0, 0.0, 0.1817], ["N", 0.1667, 0.3333, 0.1817], ["N", 0.3333, 0.6667, 0.1817], ["N", 0.3333, 0.1667, 0.1817], ["N", 0.5, 0.5, 0.1817], ["N", 0.6667, 0.8333, 0.1817], ["N", 0.5, 0.0, 0.1817], ["N", 0.6667, 0.3333, 0.1817], ["N", 0.8333, 0.6667, 0.1817], ["N", 0.8333, 0.1667, 0.1817], ["Ga", 0.0, 0.5, 0.2238], ["Ga", 0.1667, 0.8333, 0.2238], ["Ga", 0.0, 0.0, 0.2238], ["Ga", 0.1667, 0.3333, 0.2238], ["Ga", 0.3333, 0.6667, 0.2238], ["Ga", 0.3333, 0.1667, 0.2238], ["Ga", 0.5, 0.5, 0.2238], ["Ga", 0.6667, 0.8333, 0.2238], ["Ga", 0.5, 0.0, 0.2238], ["Ga", 0.6667, 0.3333, 0.2238], ["Ga", 0.8333, 0.6667, 0.2238], ["Ga", 0.8333, 0.1667, 0.2238], ["N", 0.1667, 0.6667, 0.2376], ["N", 0.3333, 1.0, 0.2376], ["N", 0.1667, 0.1667, 0.2376], ["N", 0.3333, 0.5, 0.2376], ["N", 0.5, 0.8333, 0.2376], ["N", 0.5, 0.3333, 0.2376], ["N", 0.6667, 0.6667, 0.2376], ["N", 0.8333, 1.0, 0.2376], ["N", 0.6667, 0.1667, 0.2376], ["N", 0.8333, 0.5, 0.2376], ["N", 0.0, 0.8333, 0.2376], ["N", 1.0, 0.3333, 0.2376], ["H", 0.3333, 1.0, 0.2596], ["H", 0.1667, 0.1667, 0.2596], ["H", 0.3333, 0.5, 0.2596], ["H", 0.5, 0.8333, 0.2596], ["H", 0.6667, 0.6667, 0.2596], ["H", 0.6667, 0.1667, 0.2596], ["H", 0.8333, 0.5, 0.2596], ["H", 0.0, 0.8333, 0.2596], ["H", 1.0, 0.3333, 0.2596], ["O", 0.8204, 0.0715, 0.8149], ["N", 0.083, 0.2798, 0.7972], ["Hf", 0.3253, 0.1883, 0.8913], ["Si", 0.2063, 0.22, 0.7985], ["N", 0.0581, 0.7813, 0.6838], ["O", 0.5274, 0.5211, 0.7412], ["Si", 0.6443, 0.6726, 0.6585], ["N", 0.1178, 0.9291, 0.8625], ["N", 0.0456, 0.844, 0.7389], ["O", 0.0482, 0.7345, 0.9099], ["O", 0.1583, 0.3855, 0.9616], ["O", 0.6029, 0.6504, 0.6923], ["Hf", 0.4743, 0.3482, 0.7766], ["Si", 0.7649, 0.1654, 0.7984], ["O", 0.8534, 0.4976, 0.8536], ["N", 0.5469, 0.0052, 0.7415], ["O", 0.6047, 0.3275, 0.8124], ["N", 0.829, 0.7404, 0.878], ["Si", 0.2082, 0.3928, 0.6755], ["N", 0.8249, 0.1882, 0.7624], ["Si", 0.4367, 0.8705, 0.718], ["Si", 0.5023, 0.497, 0.706], ["O", 0.139, 0.0521, 0.8071], ["O", 0.8155, 0.0043, 0.9238], ["Si", 0.0519, 0.4278, 0.9478], ["O", 0.884, 0.7283, 0.9572], ["Si", 0.4054, 0.7184, 0.9323], ["N", 0.6311, 0.2984, 0.6441], ["O", 0.2071, 0.2282, 0.867], ["O", 0.0491, 0.2079, 0.9095], ["Si", 0.9662, 0.665, 0.7453], ["O", 0.6685, 0.5425, 0.783], ["Si", 0.472, 0.2662, 0.8344], ["Si", 0.8346, 0.9639, 0.8349], ["O", 0.454, 0.9991, 0.9606], ["O", 0.5027, 0.9739, 0.6412], ["O", 0.552, 0.5034, 0.6445], ["N", 0.9349, 0.0322, 0.8652], ["O", 0.4631, 0.1763, 0.764], ["Si", 0.0224, 0.8138, 0.9375], ["O", 0.2219, 0.4243, 0.642], ["O", 0.321, 0.707, 0.6459], ["Si", 0.0107, 0.2582, 0.762], ["O", 0.3156, 0.7946, 0.9199], ["N", 0.0238, 0.9521, 0.9172], ["O", 0.8102, 0.733, 0.6536], ["O", 0.7564, 0.7919, 0.7533], ["Hf", 0.9209, 0.9389, 0.7319], ["Si", 0.1767, 0.5561, 0.7268], ["N", 0.542, 0.883, 0.6894], ["N", 0.1714, 0.8803, 0.9586], ["O", 0.0673, 0.615, 0.7277], ["O", 0.6802, 0.8261, 0.843], ["O", 0.7867, 0.0931, 0.6499], ["O", 0.326, 0.0157, 0.9103], ["N", 0.5638, 0.3897, 0.6952], ["O", 0.4885, 0.5015, 0.9619], ["N", 0.0055, 0.6973, 0.6326], ["Hf", 0.9775, 0.455, 0.8807], ["O", 0.0366, 0.5478, 0.9641], ["O", 0.3362, 0.6944, 0.7284], ["N", 0.7606, 0.1591, 0.7002], ["O", 0.6626, 0.1264, 0.9235], ["Si", 0.4819, 0.0444, 0.7713], ["N", 0.8923, 0.8484, 0.822], ["O", 0.9344, 0.5991, 0.7773], ["O", 0.0858, 0.4756, 0.9147], ["O", 0.3424, 0.9288, 0.7887], ["Si", 0.1801, 0.119, 0.6677], ["Si", 0.4247, 0.9752, 0.8208], ["Si", 0.6961, 0.6262, 0.7528], ["O", 0.1497, 0.4934, 0.692], ["O", 0.3455, 0.4416, 0.6958], ["Si", 0.3208, 0.9275, 0.9406], ["O", 0.1799, 0.0475, 0.6993], ["Si", 0.0681, 0.9051, 0.8259], ["O", 0.0121, 0.0892, 0.9643], ["O", 0.5613, 0.8439, 0.9259], ["N", 0.3352, 0.8329, 0.8422], ["N", 0.865, 0.3355, 0.8103], ["O", 0.1356, 0.5467, 0.8152], ["N", 0.0613, 0.9851, 0.6453], ["O", 0.1221, 0.6409, 0.8638], ["N", 0.8497, 0.4581, 0.6874], ["O", 0.3076, 0.901, 0.7119], ["O", 0.5892, 0.5236, 0.9101], ["Si", 0.1794, 0.6972, 0.8301], ["O", 0.3499, 0.3119, 0.9219], ["Si", 0.9702, 0.9057, 0.882], ["Si", 0.5161, 0.3364, 0.6594], ["N", 0.0251, 0.3267, 0.8566], ["Si", 0.4801, 0.8295, 0.6548], ["Hf", 0.8054, 0.4908, 0.8107], ["O", 0.8868, 0.2911, 0.9495], ["Si", 0.6779, 0.9963, 0.9365], ["N", 0.7961, 0.5893, 0.7305], ["Hf", 0.7879, 0.2816, 0.6628], ["Si", 0.0515, 0.2035, 0.874], ["Si", 0.7279, 0.4348, 0.7116], ["Hf", 0.7182, 0.5238, 0.8825], ["O", 0.5069, 0.3156, 0.8685], ["O", 0.6968, 0.3079, 0.7343], ["N", 0.5858, 0.0693, 0.8016], ["N", 0.3664, 0.3063, 0.8157], ["Si", 0.0316, 0.3713, 0.8202], ["O", 0.3853, 0.5772, 0.9175], ["O", 0.9645, 0.4242, 0.6417], ["Si", 0.7578, 0.7317, 0.8447], ["N", 0.3435, 0.214, 0.6507], ["O", 0.7916, 0.3936, 0.9061], ["O", 0.668, 0.329, 0.9584], ["Si", 0.1574, 0.8945, 0.7097], ["Hf", 0.036, 0.5907, 0.671], ["Si", 0.4505, 0.4798, 0.9289], ["O", 0.2739, 0.2682, 0.7661], ["O", 0.4103, 0.0972, 0.8389], ["Si", 0.7477, 0.2883, 0.935], ["O", 0.3665, 0.6974, 0.965], ["N", 0.596, 0.7768, 0.6421], ["Si", 0.7109, 0.1646, 0.734], ["O", 0.8248, 0.9476, 0.6961], ["O", 0.014, 0.1285, 0.7461], ["O", 0.0894, 0.7698, 0.8173], ["O", 0.1114, 0.4139, 0.7459], ["O", 0.6943, 0.0002, 0.9719], ["Hf", 0.2167, 0.8338, 0.8828], ["Si", 0.9784, 0.0688, 0.9306], ["Si", 0.9861, 0.8119, 0.655], ["O", 0.6737, 0.565, 0.8398], ["O", 0.1196, 0.2236, 0.6781], ["Si", 0.7295, 0.0105, 0.6832]]}, "structure_after_r2scan": {"lattice_angstrom": [[9.567, 5.524, 0.0], [-9.567, 5.524, 0.0], [0.0, 0.0, 46.414]], "sites_fractional": [["Ga", 0.9922, 0.4868, 0.6034], ["Ga", 0.1497, 0.8119, 0.6039], ["Ga", 0.0077, 0.9968, 0.6059], ["Ga", 0.172, 0.3386, 0.6053], ["Ga", 0.3302, 0.6627, 0.6055], ["Ga", 0.3295, 0.1632, 0.6087], ["Ga", 0.5046, 0.4963, 0.6025], ["Ga", 0.6594, 0.8217, 0.6036], ["Ga", 0.4944, 0.9919, 0.6032], ["Ga", 0.6584, 0.3221, 0.6039], ["Ga", 0.8502, 0.6621, 0.6031], ["Ga", 0.8274, 0.1468, 0.6047], ["N", 0.1624, 0.6518, 0.5899], ["N", 0.3229, 0.9916, 0.5932], ["N", 0.1684, 0.1692, 0.5924], ["N", 0.3401, 0.5022, 0.5907], ["N", 0.4956, 0.8262, 0.589], ["N", 0.4934, 0.3243, 0.5905], ["N", 0.675, 0.6604, 0.5909], ["N", 0.8334, 0.9875, 0.592], ["N", 0.6668, 0.1579, 0.5909], ["N", 0.8264, 0.4858, 0.5897], ["N", 0.0002, 0.8358, 0.5876], ["N", 0.996, 0.3184, 0.5912], ["Ga", 0.1669, 0.6651, 0.5483], ["Ga", 0.331, 0.9994, 0.5498], ["Ga", 0.1673, 0.1672, 0.5497], ["Ga", 0.3342, 0.5012, 0.5487], ["Ga", 0.4989, 0.8321, 0.5481], ["Ga", 0.4985, 0.3315, 0.5486], ["Ga", 0.6684, 0.6662, 0.5487], ["Ga", 0.8341, 0.9983, 0.5491], ["Ga", 0.6674, 0.1658, 0.5486], ["Ga", 0.8324, 0.4984, 0.5481], ["Ga", 1.0, 0.8343, 0.5473], ["Ga", 0.9997, 0.331, 0.5489], ["N", 0.0, 0.5, 0.5348], ["N", 0.1667, 0.8333, 0.5348], ["N", 0.0, 0.0, 0.5348], ["N", 0.1667, 0.3333, 0.5348], ["N", 0.3333, 0.6667, 0.5348], ["N", 0.3333, 0.1667, 0.5348], ["N", 0.5, 0.5, 0.5348], ["N", 0.6667, 0.8333, 0.5348], ["N", 0.5, 0.0, 0.5348], ["N", 0.6667, 0.3333, 0.5348], ["N", 0.8333, 0.6667, 0.5348], ["N", 0.8333, 0.1667, 0.5348], ["Ga", 0.0, 0.5, 0.4926], ["Ga", 0.1667, 0.8333, 0.4926], ["Ga", 0.0, 0.0, 0.4926], ["Ga", 0.1667, 0.3333, 0.4926], ["Ga", 0.3333, 0.6667, 0.4926], ["Ga", 0.3333, 0.1667, 0.4926], ["Ga", 0.5, 0.5, 0.4926], ["Ga", 0.6667, 0.8333, 0.4926], ["Ga", 0.5, 0.0, 0.4926], ["Ga", 0.6667, 0.3333, 0.4926], ["Ga", 0.8333, 0.6667, 0.4926], ["Ga", 0.8333, 0.1667, 0.4926], ["N", 0.1667, 0.6667, 0.4788], ["N", 0.3333, 1.0, 0.4788], ["N", 0.1667, 0.1667, 0.4788], ["N", 0.3333, 0.5, 0.4788], ["N", 0.5, 0.8333, 0.4788], ["N", 0.5, 0.3333, 0.4788], ["N", 0.6667, 0.6667, 0.4788], ["N", 0.8333, 1.0, 0.4788], ["N", 0.6667, 0.1667, 0.4788], ["N", 0.8333, 0.5, 0.4788], ["N", 0.0, 0.8333, 0.4788], ["N", 1.0, 0.3333, 0.4788], ["Ga", 0.1667, 0.6667, 0.4366], ["Ga", 0.3333, 1.0, 0.4366], ["Ga", 0.1667, 0.1667, 0.4366], ["Ga", 0.3333, 0.5, 0.4366], ["Ga", 0.5, 0.8333, 0.4366], ["Ga", 0.5, 0.3333, 0.4366], ["Ga", 0.6667, 0.6667, 0.4366], ["Ga", 0.8333, 1.0, 0.4366], ["Ga", 0.6667, 0.1667, 0.4366], ["Ga", 0.8333, 0.5, 0.4366], ["Ga", 0.0, 0.8333, 0.4366], ["Ga", 1.0, 0.3333, 0.4366], ["N", 0.0, 0.5, 0.4228], ["N", 0.1667, 0.8333, 0.4228], ["N", 0.0, 0.0, 0.4228], ["N", 0.1667, 0.3333, 0.4228], ["N", 0.3333, 0.6667, 0.4228], ["N", 0.3333, 0.1667, 0.4228], ["N", 0.5, 0.5, 0.4228], ["N", 0.6667, 0.8333, 0.4228], ["N", 0.5, 0.0, 0.4228], ["N", 0.6667, 0.3333, 0.4228], ["N", 0.8333, 0.6667, 0.4228], ["N", 0.8333, 0.1667, 0.4228], ["Ga", 0.0, 0.5, 0.3807], ["Ga", 0.1667, 0.8333, 0.3807], ["Ga", 0.0, 0.0, 0.3807], ["Ga", 0.1667, 0.3333, 0.3807], ["Ga", 0.3333, 0.6667, 0.3807], ["Ga", 0.3333, 0.1667, 0.3807], ["Ga", 0.5, 0.5, 0.3807], ["Ga", 0.6667, 0.8333, 0.3807], ["Ga", 0.5, 0.0, 0.3807], ["Ga", 0.6667, 0.3333, 0.3807], ["Ga", 0.8333, 0.6667, 0.3807], ["Ga", 0.8333, 0.1667, 0.3807], ["N", 0.1667, 0.6667, 0.3669], ["N", 0.3333, 1.0, 0.3669], ["N", 0.1667, 0.1667, 0.3669], ["N", 0.3333, 0.5, 0.3669], ["N", 0.5, 0.8333, 0.3669], ["N", 0.5, 0.3333, 0.3669], ["N", 0.6667, 0.6667, 0.3669], ["N", 0.8333, 1.0, 0.3669], ["N", 0.6667, 0.1667, 0.3669], ["N", 0.8333, 0.5, 0.3669], ["N", 0.0, 0.8333, 0.3669], ["N", 1.0, 0.3333, 0.3669], ["H", 0.3333, 1.0, 0.3449], ["H", 0.1667, 0.1667, 0.3449], ["H", 0.3333, 0.5, 0.3449], ["H", 0.5, 0.8333, 0.3449], ["H", 0.6667, 0.6667, 0.3449], ["H", 0.6667, 0.1667, 0.3449], ["H", 0.8333, 0.5, 0.3449], ["H", 0.0, 0.8333, 0.3449], ["H", 1.0, 0.3333, 0.3449], ["Ga", 0.0024, 0.5103, 0.002], ["Ga", 0.1675, 0.8408, 0.9983], ["Ga", 0.0046, 0.0113, 0.0002], ["Ga", 0.1656, 0.3422, 0.9994], ["Ga", 0.3331, 0.671, 0.0025], ["Ga", 0.3369, 0.1728, 0.0067], ["Ga", 0.4995, 0.5091, 1.0], ["Ga", 0.6702, 0.8532, 0.0016], ["Ga", 0.5007, 0.0029, 0.9988], ["Ga", 0.6703, 0.3389, 0.998], ["Ga", 0.8413, 0.6805, 0.9961], ["Ga", 0.8279, 0.1622, 0.9992], ["N", 0.1696, 0.6777, 0.0151], ["N", 0.3349, 0.0049, 0.0144], ["N", 0.1722, 0.1778, 0.0139], ["N", 0.333, 0.5038, 0.0149], ["N", 0.5002, 0.8402, 0.0152], ["N", 0.5054, 0.3418, 0.0131], ["N", 0.6718, 0.6796, 0.011], ["N", 0.8411, 0.0078, 0.0159], ["N", 0.666, 0.1714, 0.0129], ["N", 0.8318, 0.5095, 0.0124], ["N", 0.0034, 0.8434, 0.0132], ["N", 0.9936, 0.3338, 0.0137], ["Ga", 0.1673, 0.6686, 0.0563], ["Ga", 0.3333, 0.9983, 0.0563], ["Ga", 0.1658, 0.1681, 0.0564], ["Ga", 0.3329, 0.5001, 0.0562], ["Ga", 0.5001, 0.8344, 0.0565], ["Ga", 0.5028, 0.3359, 0.0561], ["Ga", 0.6689, 0.6694, 0.0546], ["Ga", 0.8345, 0.0013, 0.0568], ["Ga", 0.6667, 0.1671, 0.0552], ["Ga", 0.8328, 0.5017, 0.055], ["Ga", 0.0003, 0.8342, 0.0551], ["Ga", 0.9985, 0.3326, 0.0555], ["N", 0.0, 0.5, 0.0697], ["N", 0.1667, 0.8333, 0.0697], ["N", 0.0, 0.0, 0.0697], ["N", 0.1667, 0.3333, 0.0697], ["N", 0.3333, 0.6667, 0.0697], ["N", 0.3333, 0.1667, 0.0697], ["N", 0.5, 0.5, 0.0697], ["N", 0.6667, 0.8333, 0.0697], ["N", 0.5, 0.0, 0.0697], ["N", 0.6667, 0.3333, 0.0697], ["N", 0.8333, 0.6667, 0.0697], ["N", 0.8333, 0.1667, 0.0697], ["Ga", 0.0, 0.5, 0.1119], ["Ga", 0.1667, 0.8333, 0.1119], ["Ga", 0.0, 0.0, 0.1119], ["Ga", 0.1667, 0.3333, 0.1119], ["Ga", 0.3333, 0.6667, 0.1119], ["Ga", 0.3333, 0.1667, 0.1119], ["Ga", 0.5, 0.5, 0.1119], ["Ga", 0.6667, 0.8333, 0.1119], ["Ga", 0.5, 0.0, 0.1119], ["Ga", 0.6667, 0.3333, 0.1119], ["Ga", 0.8333, 0.6667, 0.1119], ["Ga", 0.8333, 0.1667, 0.1119], ["N", 0.1667, 0.6667, 0.1257], ["N", 0.3333, 1.0, 0.1257], ["N", 0.1667, 0.1667, 0.1257], ["N", 0.3333, 0.5, 0.1257], ["N", 0.5, 0.8333, 0.1257], ["N", 0.5, 0.3333, 0.1257], ["N", 0.6667, 0.6667, 0.1257], ["N", 0.8333, 1.0, 0.1257], ["N", 0.6667, 0.1667, 0.1257], ["N", 0.8333, 0.5, 0.1257], ["N", 0.0, 0.8333, 0.1257], ["N", 1.0, 0.3333, 0.1257], ["Ga", 0.1667, 0.6667, 0.1679], ["Ga", 0.3333, 1.0, 0.1679], ["Ga", 0.1667, 0.1667, 0.1679], ["Ga", 0.3333, 0.5, 0.1679], ["Ga", 0.5, 0.8333, 0.1679], ["Ga", 0.5, 0.3333, 0.1679], ["Ga", 0.6667, 0.6667, 0.1679], ["Ga", 0.8333, 1.0, 0.1679], ["Ga", 0.6667, 0.1667, 0.1679], ["Ga", 0.8333, 0.5, 0.1679], ["Ga", 0.0, 0.8333, 0.1679], ["Ga", 1.0, 0.3333, 0.1679], ["N", 0.0, 0.5, 0.1817], ["N", 0.1667, 0.8333, 0.1817], ["N", 0.0, 0.0, 0.1817], ["N", 0.1667, 0.3333, 0.1817], ["N", 0.3333, 0.6667, 0.1817], ["N", 0.3333, 0.1667, 0.1817], ["N", 0.5, 0.5, 0.1817], ["N", 0.6667, 0.8333, 0.1817], ["N", 0.5, 0.0, 0.1817], ["N", 0.6667, 0.3333, 0.1817], ["N", 0.8333, 0.6667, 0.1817], ["N", 0.8333, 0.1667, 0.1817], ["Ga", 0.0, 0.5, 0.2238], ["Ga", 0.1667, 0.8333, 0.2238], ["Ga", 0.0, 0.0, 0.2238], ["Ga", 0.1667, 0.3333, 0.2238], ["Ga", 0.3333, 0.6667, 0.2238], ["Ga", 0.3333, 0.1667, 0.2238], ["Ga", 0.5, 0.5, 0.2238], ["Ga", 0.6667, 0.8333, 0.2238], ["Ga", 0.5, 0.0, 0.2238], ["Ga", 0.6667, 0.3333, 0.2238], ["Ga", 0.8333, 0.6667, 0.2238], ["Ga", 0.8333, 0.1667, 0.2238], ["N", 0.1667, 0.6667, 0.2376], ["N", 0.3333, 1.0, 0.2376], ["N", 0.1667, 0.1667, 0.2376], ["N", 0.3333, 0.5, 0.2376], ["N", 0.5, 0.8333, 0.2376], ["N", 0.5, 0.3333, 0.2376], ["N", 0.6667, 0.6667, 0.2376], ["N", 0.8333, 1.0, 0.2376], ["N", 0.6667, 0.1667, 0.2376], ["N", 0.8333, 0.5, 0.2376], ["N", 0.0, 0.8333, 0.2376], ["N", 1.0, 0.3333, 0.2376], ["H", 0.3333, 1.0, 0.2596], ["H", 0.1667, 0.1667, 0.2596], ["H", 0.3333, 0.5, 0.2596], ["H", 0.5, 0.8333, 0.2596], ["H", 0.6667, 0.6667, 0.2596], ["H", 0.6667, 0.1667, 0.2596], ["H", 0.8333, 0.5, 0.2596], ["H", 0.0, 0.8333, 0.2596], ["H", 1.0, 0.3333, 0.2596], ["O", 0.8142, 0.0604, 0.8148], ["N", 0.0769, 0.2697, 0.7971], ["Hf", 0.3201, 0.1847, 0.8919], ["Si", 0.1999, 0.2093, 0.7982], ["N", 0.05, 0.7728, 0.6843], ["O", 0.5235, 0.5165, 0.7411], ["Si", 0.6411, 0.6672, 0.6582], ["N", 0.1115, 0.9196, 0.862], ["N", 0.0415, 0.835, 0.7396], ["O", 0.0479, 0.7273, 0.9095], ["O", 0.1568, 0.3793, 0.9617], ["O", 0.6014, 0.6444, 0.692], ["Hf", 0.4686, 0.3385, 0.7768], ["Si", 0.7584, 0.1537, 0.7982], ["O", 0.8496, 0.4876, 0.8535], ["N", 0.5414, 0.9964, 0.7412], ["O", 0.5988, 0.3186, 0.8126], ["N", 0.824, 0.7303, 0.8779], ["Si", 0.2043, 0.3855, 0.6757], ["N", 0.8189, 0.1767, 0.7622], ["Si", 0.4315, 0.8616, 0.7179], ["Si", 0.4997, 0.492, 0.706], ["O", 0.131, 0.0405, 0.8065], ["O", 0.8123, 0.9946, 0.9238], ["Si", 0.0506, 0.4216, 0.9478], ["O", 0.8842, 0.7213, 0.9572], ["Si", 0.4015, 0.7134, 0.932], ["N", 0.6271, 0.2939, 0.6441], ["O", 0.2021, 0.2211, 0.8673], ["O", 0.0447, 0.1987, 0.9095], ["Si", 0.961, 0.6556, 0.7453], ["O", 0.6638, 0.5329, 0.783], ["Si", 0.4648, 0.254, 0.8344], ["Si", 0.8285, 0.9535, 0.835], ["O", 0.4528, 0.9965, 0.9603], ["O", 0.4976, 0.9678, 0.6415], ["O", 0.5481, 0.4981, 0.6444], ["N", 0.9293, 0.0233, 0.8652], ["O", 0.4579, 0.1674, 0.764], ["Si", 0.0213, 0.8062, 0.937], ["O", 0.2154, 0.4154, 0.6422], ["O", 0.3186, 0.7002, 0.6456], ["Si", 0.0045, 0.2478, 0.762], ["O", 0.3158, 0.7924, 0.9192], ["N", 0.0201, 0.943, 0.9169], ["O", 0.8063, 0.7258, 0.6523], ["O", 0.7531, 0.784, 0.7536], ["Hf", 0.9159, 0.9294, 0.7318], ["Si", 0.171, 0.5463, 0.7268], ["N", 0.5374, 0.8747, 0.6894], ["N", 0.1705, 0.8752, 0.9582], ["O", 0.0609, 0.6051, 0.7268], ["O", 0.6744, 0.8162, 0.8433], ["O", 0.7838, 0.0867, 0.6497], ["O", 0.323, 0.012, 0.91], ["N", 0.5589, 0.3828, 0.6954], ["O", 0.4909, 0.5054, 0.9617], ["N", 0.0051, 0.6934, 0.6328], ["Hf", 0.9763, 0.4497, 0.8806], ["O", 0.0366, 0.5428, 0.9639], ["O", 0.3297, 0.6852, 0.7285], ["N", 0.7557, 0.1502, 0.7], ["O", 0.6637, 0.121, 0.9234], ["Si", 0.4754, 0.0347, 0.7708], ["N", 0.8854, 0.838, 0.8222], ["O", 0.9305, 0.5875, 0.777], ["O", 0.0823, 0.4651, 0.9146], ["O", 0.3359, 0.9186, 0.7881], ["Si", 0.1764, 0.1119, 0.6681], ["Si", 0.419, 0.964, 0.8201], ["Si", 0.6912, 0.6177, 0.753], ["O", 0.1438, 0.4837, 0.6921], ["O", 0.343, 0.4379, 0.6956], ["Si", 0.3198, 0.9242, 0.94], ["O", 0.1741, 0.038, 0.6994], ["Si", 0.0615, 0.8945, 0.8256], ["O", 0.0099, 0.0811, 0.9641], ["O", 0.5586, 0.8374, 0.9262], ["N", 0.3296, 0.8216, 0.8414], ["N", 0.8573, 0.3233, 0.8103], ["O", 0.127, 0.5353, 0.8153], ["N", 0.0577, 0.9797, 0.6455], ["O", 0.1196, 0.6339, 0.8639], ["N", 0.8432, 0.4457, 0.6878], ["O", 0.3011, 0.8901, 0.7115], ["O", 0.585, 0.5147, 0.9099], ["Si", 0.1731, 0.6866, 0.8299], ["O", 0.3466, 0.3079, 0.9228], ["Si", 0.9649, 0.896, 0.8816], ["Si", 0.5116, 0.3302, 0.6596], ["N", 0.0188, 0.318, 0.8567], ["Si", 0.4765, 0.8233, 0.6548], ["Hf", 0.8004, 0.4798, 0.8107], ["O", 0.8847, 0.2856, 0.9507], ["Si", 0.6764, 0.9897, 0.9364], ["N", 0.7909, 0.5807, 0.7305], ["Hf", 0.7819, 0.2732, 0.6625], ["Si", 0.0454, 0.1947, 0.8739], ["Si", 0.722, 0.4248, 0.712], ["Hf", 0.7144, 0.515, 0.8823], ["O", 0.4994, 0.3035, 0.8687], ["O", 0.6913, 0.2982, 0.7346], ["N", 0.5794, 0.0576, 0.8011], ["N", 0.3585, 0.2927, 0.8158], ["Si", 0.0238, 0.3597, 0.82], ["O", 0.3828, 0.5728, 0.9172], ["O", 0.9579, 0.419, 0.6417], ["Si", 0.7509, 0.7212, 0.8449], ["N", 0.339, 0.2085, 0.6507], ["O", 0.791, 0.3877, 0.9066], ["O", 0.6649, 0.321, 0.9585], ["Si", 0.1514, 0.885, 0.7102], ["Hf", 0.0286, 0.582, 0.6719], ["Si", 0.4486, 0.4765, 0.9289], ["O", 0.2699, 0.2606, 0.7661], ["O", 0.4059, 0.0855, 0.8387], ["Si", 0.7467, 0.2823, 0.9352], ["O", 0.3585, 0.6922, 0.9646], ["N", 0.5946, 0.7735, 0.6421], ["Si", 0.7061, 0.1553, 0.7338], ["O", 0.8205, 0.9387, 0.6958], ["O", 0.0091, 0.1186, 0.746], ["O", 0.0821, 0.758, 0.8173], ["O", 0.1052, 0.4044, 0.7459], ["O", 0.693, 0.9958, 0.9718], ["Hf", 0.2156, 0.8296, 0.8818], ["Si", 0.9756, 0.0596, 0.9304], ["Si", 0.9827, 0.8062, 0.6551], ["O", 0.6666, 0.5544, 0.8401], ["O", 0.1172, 0.2166, 0.679], ["Si", 0.7255, 0.0022, 0.683]]}, "definitions": "The barrier for holes is the channel's valence edge less the insulator's, and that for electrons is the insulator's conduction edge less the channel's. By our own rule, the glass's valence edge passes over one filled level for every 20 anions, which in oxides usually puts it 0.2 to 0.7 eV under the highest, and with nitrogen can put it further. Its conduction edge passes over up to as many empty levels that are spread over fewer than ten atoms.", "run_times": ["r²SCAN and HSE06 on the channel's crystal (4 atoms): 11 s on 16 vCPUs (Intel Xeon).", "melt, quench and vibrations of the glass with PET-MAD, 6 runs (115 atoms): 1,674 to 1,772 s each on 4 vCPUs (AMD EPYC).", "r²SCAN relaxation of the glass in the DFT code, 6 runs (115 atoms): 163 to 928 s each on 16 vCPUs (AMD EPYC, Intel Xeon).", "levels of the glass in the DFT code, once with HSE06 and twice with dielectric-dependent PBE0, 6 runs (115 atoms): 235 to 730 s each on 16 vCPUs (AMD EPYC, Intel Xeon).", "melt and quench of the insulator on the channel with PET-MAD, 10 runs (299 atoms): 1,340 to 2,861 s each on 16 vCPUs (AMD EPYC).", "r²SCAN relaxation of the stack in the DFT code, 10 runs (389 atoms): 364 to 1,131 s each on 16 vCPUs (AMD EPYC, Intel Xeon)."]}